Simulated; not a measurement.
{"formula": "MnCN2", "space_group": "R-3m", "property": "band gap", "method": {"name": "HSE06, without phonons or spin–orbit coupling", "program": "dft", "known_error": "We have no test on such magnets, and in our tests on 44 magnetic insulators of 3d metals HSE06 missed the measured gap by 0.7 eV on average."}, "notes": ["Whether the gap is direct is judged in the zone of the magnetic cell, which is twice as large as the crystal's primitive cell and folds its bands.", "Excitations within a partly filled d shell can absorb light far below this gap.", "The remaining notes are on the crystal's structure and ground state.", "A real form can lie above another if it is made at high pressure or temperature. DFT can also misrank two forms, as r²SCAN puts rutile above anatase, and hcp Co above bcc.", "r²SCAN can choose the wrong magnetic order, or give one to a crystal that really has none."], "structure": {"cell": {"a": 3.325, "c": 14.279}, "sites": [["Mn", "3a", 0, 0, 0], ["C", "3b", 0, 0, 0.5], ["N", "6c", 0, 0, 0.4139]], "relaxed_in": "r²SCAN", "starting_structure": "a measured one from the Crystallography Open Database"}, "values": {"band_gap_eV": 3.33, "gap_type": "indirect", "least_direct_gap_eV": 3.83}, "measured": ["Measured: band gap 3.4 eV (powder, 295 K, N K-edge X-ray emission and absorption)."], "ground_state": {"method": "r²SCAN", "program": "dft", "energy_above_hull_meV_per_atom": 6, "band_gap_eV": 1.92, "magnetic_order": "antiferromagnetic"}, "notes_on_the_results": {"notes": ["The remaining notes are on the crystal's structure and ground state.", "The crystal lies 6 meV per atom above another structure of this formula, one from our own calculations in space group P6_3/mmc."]}, "run_times": {"this_property": ["HSE06 single point with band energies (8 atoms, 100 k-points, bands at 5 k-points, spin-polarised): 10 s on 16 vCPUs (AMD EPYC)."]}}